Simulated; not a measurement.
{"title": "On GaF₃(01-12) at its sixfold site, one Ga atom takes 2 NMe₂ in exchange for the surface's halide", "sort": "ligand exchange", "process": "A model of a step in thermal atomic layer etching. Materials and reagents are varied systematically, so this pair needn't be a known or workable etch.", "surface": "GaF₃(01-12) at its sixfold site. The reacting atom is one of the top Ga atoms, chosen for its bonds to F. It starts with 6 F as neighbours, of which 1 F is terminal.", "notation": "Each energy is that of its equation's right side less the left, so it's negative where energy is released. What isn't in square brackets is a gas. NMe₂ is dimethylamide.", "series": [{"series": "On fluorides and fluorinated surfaces, a metal atom takes 2 NMe₂ in exchange for the surface's halide", "what_changes": "the surface", "here": "GaF₃(01-12) at its sixfold site"}, {"series": "On surfaces of GaF₃, a metal atom takes 2 NMe₂ in exchange for the surface's halide", "what_changes": "the face or the site", "here": "GaF₃(01-12) at its sixfold site"}, {"series": "On GaF₃(01-12) at its sixfold site, one Ga atom takes 2 of an anionic ligand in exchange for the surface's halide", "what_changes": "the ligand", "here": "NMe₂"}, {"series": "On GaF₃(01-12) at its sixfold site, one Ga atom takes one NMe₂ after another", "what_changes": "their number", "here": 2}], "method": {"slab": "The slab was cut from the crystal, at r²SCAN+rVV10's lattice, as a stoichiometric and nonpolar one whose ending the learned potential PET-MAD chose. Both its sides were relaxed in r²SCAN+rVV10 before its lowest atoms were held. For this record DFT relaxed all but the 56 held atoms of the slab's 192 (Ga₄₈F₁₄₄), in a periodic cell of 14.21 by 14.21 Å at 86° (2.01 nm²) that is 30 Å high.", "dft": "Plane-wave PAW DFT in our DFT code, with a cutoff of 570 eV (around which the plane waves fade out), the Γ point alone, Gaussian smearing of 0.02 eV and a dipole correction. Each gas is one molecule in a box, at the same cutoff. Structures were converged on r²SCAN+rVV10's own forces, to 0.03 eV/Å unless a doubt says otherwise, by our optimiser, in which a learned potential only chooses the next point. Each energy is then a single point with a search for lower electronic states, magnetic ones included. The values in HSE06-D3(BJ), rev-vdW-DF2, RPBE and ωB97M-V are such single points on r²SCAN+rVV10's structures, and not those methods' own minima or saddles. RPBE has no dispersion term, so can put a state that dispersion binds, as it does a large adsorbed molecule, far too high.", "search": "Each changed surface was searched with the potential PET-MAD-S 1.6, learned from r²SCAN without spin, with D3(BJ) added, in 144 to 816 relaxations from random starts, short hot dynamics, ligands placed anew and hops of anions. Only forms in which every ligand is whole and bonded to the reacting atom, and no other metal atom has moved by over 1.6 Å, were counted. Those counts include a deeper search, from new starts and with more moves of anions, for the surface with 2 NMe₂ on its Ga atom and 2 F fewer and the surface without its Ga atom and 3 F. The vacancy was also searched without the limit on moves. More starts were then made from these states' forms and their relatives' (with other ligands, or more or fewer, on this slab or a like one), and most were first relaxed and ranked with a second learned potential. Such a start led DFT to the given form of [the surface with 2 NMe₂ on its Ga atom and 2 F fewer]. This record's counts and times leave out that ranking, and the starts that weren't kept. Molecules' shapes and spins were searched with the learned potential OrbMol-v2. DFT relaxed the lowest one or few of each, and its own lowest is given. A lower form may exist.", "crystal": "The bulk crystal is GaF₃ in the space group R-3c, relaxed in r²SCAN+rVV10, with a 5×5×5 mesh of k-points."}, "known_errors": ["This sort missed our check against the temperatures at which chlorosilanes and TiCl₄ begin to etch fluoride powders, which tests only an order. Over 17 cases, the energy of an atom's whole removal from one flat face in r²SCAN+rVV10 put 28 of 38 like pairs (74%) in the measured order, where the mark was 75% and chance gives 50%. Those cases rest on seven slabs, and no other ligand or sort of surface was tested.", "A search with twice the effort and another seed led DFT to a form of one of the changed surfaces over 0.1 eV lower in 11 of 46 repeated cases (by up to 1.33 eV). Those repeats were made without any deeper search. On halides, slabs with 1.5 to 2.1 times the atoms changed 12 cases' energies by 0.076 eV on average (2.1% of their mean size), and by at most 0.22. VASP, on the same structures and where it found the same total moments, changed 26 cases' energies by 0.035 eV on average (1.3% of their mean size), and by at most 0.18. A finer k-mesh changed 24 cases' energies by 0.007 eV on average (0.2% of their mean size), and by at most 0.08.", "With two or more ligands on the atom, one search alone can miss a far lower form. ", "Molecules and crystals passed our check of the changes between like cases, against measured or tabulated enthalpies, which include the vibrations that these energies lack. r²SCAN+rVV10's mean errors, with their shares of the enthalpies' mean size, were 0.17 eV (5%) for 19 sublimations of halides, 0.10 eV (9%) for 13 gaseous dimers and adducts, 0.31 eV (33%) for 9 gas reactions that each exchange two to four F for Cl (half of it from InF₃ alone) and 0.33 eV (35%) for 4 reactions that form gaseous acetylacetonates. In the first two groups its values mostly lie above the enthalpies. On r²SCAN+rVV10's structures the four shares were 4, 8, 50 and 52% in HSE06-D3(BJ); 11, 10, 39 and 46% in rev-vdW-DF2; 43, 42, 41 and 53% in RPBE; 4, 5, 35 and 24% in ωB97M-V.", "Energies are electronic ones, extrapolated to no smearing, with no zero-point, thermal or entropy terms and no spin–orbit coupling. They hold for this slab and coverage, and the slab's size wasn't varied for this case.", "These are differences between minima. No barrier was calculated, nor any decomposition of the ligands, and each gas is the one written molecule, though some would condense or form larger ones."], "values": [{"quantity": "energy to take up the last ligand from its acid", "definition": "[the surface with 1 NMe₂ on its Ga atom and 1 F fewer] + HNMe₂ → [the surface with 2 NMe₂ on its Ga atom and 2 F fewer] + HF", "eV": {"r²SCAN+rVV10": 0.33, "HSE06-D3(BJ)": 0.1, "rev-vdW-DF2": -0.01, "RPBE": 0.21, "ωB97M-V": 0.2}, "agreement": "The 4 methods with dispersion lie on both sides of zero, and span 0.34 eV, or 103% of r²SCAN+rVV10's value. RPBE, without dispersion, has the same sign as r²SCAN+rVV10."}, {"quantity": "energy for the atom to leave with its ligands", "definition": "[the surface with 2 NMe₂ on its Ga atom and 2 F fewer] → [the surface without its Ga atom and 3 F] + GaF(NMe₂)₂", "eV": {"r²SCAN+rVV10": 4.91, "HSE06-D3(BJ)": 4.44, "rev-vdW-DF2": 4.17, "RPBE": 1.89, "ωB97M-V": 4.76}, "agreement": "The 4 methods with dispersion agree on the sign, and span 0.74 eV, or 15% of r²SCAN+rVV10's value. RPBE, without dispersion, has the same sign as r²SCAN+rVV10."}, {"quantity": "energy for the atom to leave as its plain halide", "definition": "[the starting surface] → [the surface without its Ga atom and 3 F] + GaF₃", "eV": {"r²SCAN+rVV10": 4.67, "HSE06-D3(BJ)": 4.11, "rev-vdW-DF2": 3.62, "RPBE": 2.06, "ωB97M-V": 4.39}, "agreement": "The 4 methods with dispersion agree on the sign, and span 1.05 eV, or 22% of r²SCAN+rVV10's value. RPBE, without dispersion, has the same sign as r²SCAN+rVV10."}, {"quantity": "energy of the whole removal from this site", "definition": "[the starting surface] + 2 HNMe₂ → [the surface without its Ga atom and 3 F] + GaF(NMe₂)₂ + 2 HF", "eV": {"r²SCAN+rVV10": 5.44, "HSE06-D3(BJ)": 4.78, "rev-vdW-DF2": 4.31, "RPBE": 3.04, "ωB97M-V": 5.11}, "agreement": "The 4 methods with dispersion agree on the sign, and span 1.13 eV, or 21% of r²SCAN+rVV10's value. RPBE, without dispersion, has the same sign as r²SCAN+rVV10."}, {"quantity": "energy of the vacancy's healing", "definition": "[the surface without its Ga atom and 3 F] → [the surface without its Ga atom and 3 F, with its other metal atoms free to change sites]", "eV": {"r²SCAN+rVV10": -0.97, "HSE06-D3(BJ)": -0.92, "rev-vdW-DF2": -0.96, "RPBE": -1.15, "ωB97M-V": -0.94}, "agreement": "The 4 methods with dispersion agree on the sign, and span 0.05 eV, or 5% of r²SCAN+rVV10's value. RPBE, without dispersion, has the same sign as r²SCAN+rVV10."}, {"quantity": "energy of the whole removal from the bulk crystal", "definition": "[one Ga atom's share of the bulk crystal] + 2 HNMe₂ → GaF(NMe₂)₂ + 2 HF", "eV": {"r²SCAN+rVV10": 3.7, "HSE06-D3(BJ)": 3.2, "rev-vdW-DF2": 2.9, "RPBE": 2.12, "ωB97M-V": 3.47}, "agreement": "The 4 methods with dispersion agree on the sign, and span 0.80 eV, or 22% of r²SCAN+rVV10's value. RPBE, without dispersion, has the same sign as r²SCAN+rVV10."}, {"quantity": "dimerisation energy of the product", "definition": "2 GaF(NMe₂)₂ → (GaF(NMe₂)₂)₂", "eV": {"r²SCAN+rVV10": -2.29, "HSE06-D3(BJ)": -2.13, "rev-vdW-DF2": -1.97, "RPBE": -1.2, "ωB97M-V": -2.24}, "agreement": "The 4 methods with dispersion agree on the sign, and span 0.32 eV, or 14% of r²SCAN+rVV10's value. RPBE, without dispersion, has the same sign as r²SCAN+rVV10."}, {"quantity": "energy to take up the last ligand from another reagent", "definition": "[the surface with 1 NMe₂ on its Ga atom and 1 F fewer] + Ga(NMe₂)₃ → [the surface with 2 NMe₂ on its Ga atom and 2 F fewer] + GaF(NMe₂)₂", "eV": {"r²SCAN+rVV10": -0.41, "HSE06-D3(BJ)": -0.59, "rev-vdW-DF2": -0.71, "RPBE": -0.7, "ωB97M-V": -0.5}, "agreement": "The 4 methods with dispersion agree on the sign, and span 0.30 eV, or 73% of r²SCAN+rVV10's value. RPBE, without dispersion, has the same sign as r²SCAN+rVV10."}, {"quantity": "energy of the whole removal from this site by that reagent", "definition": "[the starting surface] + 2 Ga(NMe₂)₃ → [the surface without its Ga atom and 3 F] + 3 GaF(NMe₂)₂", "eV": {"r²SCAN+rVV10": 3.97, "HSE06-D3(BJ)": 3.42, "rev-vdW-DF2": 2.92, "RPBE": 1.21, "ωB97M-V": 3.71}, "agreement": "The 4 methods with dispersion agree on the sign, and span 1.05 eV, or 26% of r²SCAN+rVV10's value. RPBE, without dispersion, has the same sign as r²SCAN+rVV10."}], "notes": ["In the search for the surface with 1 NMe₂ on its Ga atom and 1 F fewer, the learned potential met a form 0.18 eV below its own lowest, in which a ligand broke up or bonded to another atom than a metal's, and which DFT didn't calculate. That form was passed over, so the state may be metastable.", "In the search for the surface with 2 NMe₂ on its Ga atom and 2 F fewer, the learned potential met a form 1.80 eV below the given one, in which a ligand broke up or bonded to another atom than a metal's, and which DFT didn't calculate. That form was passed over, so the state may be metastable.", "With 2 NMe₂, the Ga atom has moved 3.2 Å from its site, and is already partly removed.", "The energies of leaving and removal are to the vacancy at the atom's own site. Adding the energy of healing gives them once its neighbours have moved."], "states": {"about": "All of these are r²SCAN+rVV10's, unless a key names another method. An atom's number is its place in the cell, and a bonded neighbour is any atom within about 1.3 times the sum of the covalent radii. A slab's gap and edges are those of the whole thin slab at its k-points, surface states and underside included, so they aren't the material's own. Where a molecule has no bound empty level, its LUMO is a state of its box. The dipole is the whole cell's, and is positive where its positive end is on top. Numbers differ from state to state. Positions are those of the reacting atom, its ligands and their bonded neighbours, or of the atoms around a vacancy, with the vacuum along +z.", "each": [{"state": "the starting surface", "formula": "Ga₄₈F₁₄₄", "bonded_neighbours_Å": {"Ga46": "F182 1.74, F141 1.92, F149 1.94, F171 1.94, F168 1.96, F128 1.96"}, "bonds_that_tie_it_to_the_surface_Å": {"Ga46": [1.92, 1.94, 1.94, 1.96, 1.96]}, "bader_charges_e": {"Ga46": 2.22}, "gap_eV": {"r²SCAN+rVV10": 4.49, "HSE06-D3(BJ)": 6.03}, "band_edges_from_the_vacuum_eV": {"r²SCAN+rVV10": {"highest_filled": -10.25, "lowest_empty": -5.76}, "HSE06-D3(BJ)": {"highest_filled": -11.43, "lowest_empty": -5.4}}, "dipole_e_Å": 0.0, "positions_Å": "Ga46 4.77 7.76 15.10; F128 5.06 7.21 13.24; F141 6.63 7.32 15.37; F149 4.32 5.91 15.44; F168 5.35 9.52 14.47; F171 2.97 8.10 14.45; F182 4.41 8.32 16.70"}, {"state": "the surface with 1 NMe₂ on its Ga atom and 1 F fewer", "formula": "Ga₄₈C₂H₆NF₁₄₃", "other_starts_relaxed_by_dft_lie_higher_by_eV": [0.19, 0.33, 0.34], "bonded_neighbours_Å": {"Ga46": "F170 1.91, F148 1.93, F167 1.97, F128 1.98, F181 2.02, N192 2.04"}, "bonds_that_tie_it_to_the_surface_Å": {"Ga46": [1.91, 1.93, 1.97, 1.98, 2.02]}, "ligands'_bonds_to_metal_atoms_Å": ["NMe₂: N192–Ga44 2.10, N192–Ga46 2.04"], "rise_from_its_starting_place_Å": -0.03, "bader_charges_e": {"Ga46": 2.08, "N192": -1.2, "sum over the ligands": -0.34}, "gap_eV": {"r²SCAN+rVV10": 3.5, "HSE06-D3(BJ)": 4.54}, "dipole_e_Å": 0.88}, {"state": "the surface with 2 NMe₂ on its Ga atom and 2 F fewer", "formula": "Ga₄₈C₄H₁₂N₂F₁₄₂", "other_starts_relaxed_by_dft_lie_higher_by_eV": [0.08, 0.4], "bonded_neighbours_Å": {"Ga46": "F179 1.74, F141 1.88, N200 1.92, N191 1.93"}, "bonds_that_tie_it_to_the_surface_Å": {"Ga46": [1.88]}, "ligands'_bonds_to_metal_atoms_Å": ["NMe₂: N191–Ga34 1.97, N191–Ga46 1.93", "NMe₂: N200–Ga36 1.99, N200–Ga46 1.92"], "rise_from_its_starting_place_Å": 1.9, "bader_charges_e": {"Ga46": 1.91, "N191": -1.24, "N200": -1.25, "sum over the ligands": -0.71}, "gap_eV": {"r²SCAN+rVV10": 4.34, "HSE06-D3(BJ)": 5.45}, "band_edges_from_the_vacuum_eV": {"r²SCAN+rVV10": {"highest_filled": -8.82, "lowest_empty": -4.48}, "HSE06-D3(BJ)": {"highest_filled": -9.55, "lowest_empty": -4.1}}, "dipole_e_Å": 1.48, "positions_Å": "Ga34 4.55 4.23 14.83; Ga36 8.20 4.17 15.03; Ga46 6.43 5.84 17.00; F141 6.97 7.25 15.88; F179 6.34 6.56 18.58; N191 4.67 5.22 16.52; C192 3.89 6.51 16.47; C193 4.14 4.39 17.66; H194 4.06 7.06 17.39; H195 2.83 6.26 16.40; H196 4.20 7.11 15.61; H197 4.41 4.88 18.60; H198 4.54 3.38 17.62; H199 3.06 4.34 17.58; N200 7.96 4.66 16.94; C201 7.68 3.50 17.83; C202 9.12 5.40 17.52; H203 7.52 3.86 18.85; H204 8.53 2.82 17.83; H205 6.80 2.95 17.50; H206 9.96 4.72 17.63; H207 8.84 5.80 18.50; H208 9.43 6.23 16.88"}, {"state": "HNMe₂", "formula": "C₂H₇N", "bonded_neighbours_Å": {"H1": "N2 1.01"}, "bader_charges_e": {"H1": 0.34, "N2": -1.03}}, {"state": "HF", "formula": "HF", "bonded_neighbours_Å": {"H1": "F2 0.92"}, "bader_charges_e": {"H1": 0.72, "F2": -0.72}}, {"state": "the surface without its Ga atom and 3 F", "formula": "Ga₄₇F₁₄₁", "other_starts_relaxed_by_dft_lie_higher_by_eV": [0.04, 0.28, 0.29, 0.38], "bonded_neighbours_Å": {"F178": "Ga34 1.86, Ga44 2.02", "F165": "Ga42 1.74", "F140": "Ga31 1.74", "F127": "Ga25 1.88, Ga34 1.93", "Ga34": "F147 1.80, F148 1.85, F178 1.86, F127 1.93, F170 1.94", "Ga44": "F168 1.84, F95 1.85, F171 1.87, F169 1.95, F178 2.02, F179 2.05", "Ga35": "F177 1.73, F162 1.84, F142 1.87, F149 1.89, F143 1.94"}, "gap_eV": {"r²SCAN+rVV10": 4.25, "HSE06-D3(BJ)": 5.78}, "dipole_e_Å": 0.52, "positions_Å": "Ga34 4.30 5.63 14.39; Ga35 4.36 0.48 15.04; Ga44 1.24 7.34 14.86; F127 5.02 6.93 13.16; F140 6.70 7.30 15.70; F165 5.46 9.54 14.65; F178 3.23 7.01 15.01"}, {"state": "GaF(NMe₂)₂", "formula": "GaC₄H₁₂N₂F", "bonded_neighbours_Å": {"Ga1": "F2 1.76, N3 1.79, N12 1.79"}, "bader_charges_e": {"Ga1": 1.75, "F2": -0.75, "N3": -1.28, "N12": -1.28}, "homo_lumo_gap_eV": {"r²SCAN+rVV10": 4.14, "HSE06-D3(BJ)": 4.95}, "positions_Å": "Ga1 9.15 8.13 9.51; F2 8.12 8.31 10.92; N3 8.23 8.06 7.98; C4 6.78 8.14 7.98; C5 8.79 7.90 6.65; H6 6.33 7.24 7.55; H7 6.44 9.00 7.39; H8 6.41 8.26 9.00; H9 8.42 6.99 6.17; H10 9.88 7.84 6.69; H11 8.52 8.75 6.01; N12 10.89 8.06 9.94; C13 11.32 8.15 11.32; C14 11.99 7.91 9.01; H15 10.45 8.26 11.98; H16 11.98 9.02 11.48; H17 11.87 7.26 11.63; H18 11.64 7.84 7.99; H19 12.58 7.01 9.23; H20 12.68 8.77 9.07"}, {"state": "GaF₃", "formula": "GaF₃", "bonded_neighbours_Å": {"Ga1": "F4 1.72, F2 1.72, F3 1.72"}, "bader_charges_e": {"Ga1": 2.07, "F4": -0.69}}, {"state": "the surface without its Ga atom and 3 F, with its other metal atoms free to change sites", "formula": "Ga₄₇F₁₄₁", "other_starts_relaxed_by_dft_lie_higher_by_eV": [0.09, 0.1, 0.11, 0.23], "bonded_neighbours_Å": {"F168": "Ga31 1.72", "Ga31": "F168 1.72, F139 1.84, F138 1.90, F165 1.91, F127 2.01", "F165": "Ga42 1.85, Ga31 1.91", "F127": "Ga25 1.86, Ga31 2.01", "Ga34": "F140 1.72, F149 1.84, F147 1.87, F146 1.92, F171 1.93", "Ga36": "F177 1.76, F146 1.85, F89 1.87, F101 1.88, F104 1.91", "Ga44": "F95 1.85, F170 1.86, F169 1.89, F172 1.95, F97 1.98, F96 1.99", "Ga15": "F174 1.71, F179 1.89, F137 1.90, F99 1.91, F95 1.92"}, "gap_eV": {"r²SCAN+rVV10": 4.44, "HSE06-D3(BJ)": 5.98}, "dipole_e_Å": 0.3}, {"state": "(GaF(NMe₂)₂)₂", "formula": "Ga₂C₈H₂₄N₄F₂", "other_starts_relaxed_by_dft_lie_higher_by_eV": [0.07], "bonded_neighbours_Å": {"Ga1": "F2 1.78, N3 1.82, N12 1.99, N23 2.00", "Ga21": "F22 1.77, N32 1.82, N12 2.00, N23 2.00"}, "bader_charges_e": {"Ga1": 1.8, "Ga21": 1.81, "F22": -0.76, "N32": -1.29}}, {"state": "Ga(NMe₂)₃", "formula": "GaC₆H₁₈N₃", "bonded_neighbours_Å": {"Ga1": "N11 1.81, N20 1.81, N2 1.81"}, "bader_charges_e": {"Ga1": 1.65, "N20": -1.27}}]}, "run_times": ["r²SCAN+rVV10 relaxation in our DFT code, with the learned potential PET-MAD choosing the steps, 18 runs (188 to 208 atoms): 59 to 766 s each on 16 vCPUs (AMD EPYC, AMD EPYC 9755, Intel Xeon).", "r²SCAN+rVV10 single point in our DFT code, with a search for lower electronic states, 18 runs (188 to 208 atoms): 106 to 385 s each on 16 vCPUs (AMD EPYC, AMD EPYC 9755, Intel Xeon).", "search for low forms with the learned potential PET-MAD and D3(BJ), 8 runs (188 to 208 atoms): 2,252 to 7,523 s each on 16 vCPUs (AMD EPYC, Intel Xeon).", "rev-vdW-DF2 single point in our DFT code, with a search for lower electronic states, 5 runs (188 to 208 atoms): 71 to 241 s each on 16 vCPUs (AMD EPYC, AMD EPYC 9755, Intel Xeon, Intel Xeon 6975P-C).", "RPBE single point in our DFT code, with a search for lower electronic states, 5 runs (188 to 208 atoms): 50 to 232 s each on 16 vCPUs (AMD EPYC, AMD EPYC 9755, Intel Xeon).", "HSE06-D3(BJ) single point in our DFT code, with a search for lower electronic states (192 atoms): 21 s on one H200.", "ωB97M-V single point in our DFT code, with a search for lower electronic states (192 atoms): 58 s on one H200.", "HSE06-D3(BJ) single point in our DFT code, with a search for lower electronic states, 2 runs (200 to 208 atoms): 24 s each on one H100.", "ωB97M-V single point in our DFT code, with a search for lower electronic states, 4 runs (188 to 208 atoms): 56 to 79 s each on one H100.", "search for a molecule's low forms with the learned potential OrbMol-v2, 6 runs (2 to 39 atoms): 16 to 245 s each on 8 vCPUs (AMD EPYC, Intel Xeon).", "r²SCAN+rVV10 relaxation of a molecule in our DFT code, with the learned potential OrbMol-v2 choosing the steps, 7 runs (2 to 40 atoms): 12 to 172 s each on 16 vCPUs (AMD EPYC, Intel Xeon).", "r²SCAN+rVV10 single point of a molecule in our DFT code, with a search for lower electronic states, 3 runs (2 to 10 atoms): 29 to 39 s each on 8 vCPUs (AMD EPYC).", "rev-vdW-DF2 single point of a molecule in our DFT code, with a search for lower electronic states, 3 runs (2 to 10 atoms): 18 to 26 s each on 8 vCPUs (AMD EPYC).", "RPBE single point of a molecule in our DFT code, with a search for lower electronic states, 3 runs (2 to 10 atoms): 9 to 13 s each on 8 vCPUs (AMD EPYC).", "HSE06-D3(BJ) single point of a molecule in our DFT code, with a search for lower electronic states, 3 runs (2 to 10 atoms): 19 to 29 s each on 8 vCPUs (AMD EPYC).", "ωB97M-V single point of a molecule in our DFT code, with a search for lower electronic states, 3 runs (2 to 10 atoms): 61 to 83 s each on 8 vCPUs (AMD EPYC).", "HSE06-D3(BJ) single point in our DFT code, with a search for lower electronic states, 2 runs (188 atoms): 686 to 738 s each on 16 vCPUs (AMD EPYC, Intel Xeon).", "a run of our DFT code that needed more memory, 3 runs (40 to 188 atoms): 137 to 1,726 s each on 16 vCPUs (AMD EPYC, Intel Xeon).", "r²SCAN+rVV10 single point of a molecule in our DFT code, with a search for lower electronic states, 4 runs (20 to 40 atoms): 36 to 149 s each on 16 vCPUs (AMD EPYC, Intel Xeon).", "rev-vdW-DF2 single point of a molecule in our DFT code, with a search for lower electronic states, 3 runs (20 to 40 atoms): 24 to 48 s each on 16 vCPUs (AMD EPYC).", "RPBE single point of a molecule in our DFT code, with a search for lower electronic states, 3 runs (20 to 40 atoms): 15 to 29 s each on 16 vCPUs (AMD EPYC).", "HSE06-D3(BJ) single point of a molecule in our DFT code, with a search for lower electronic states, 2 runs (20 to 28 atoms): 13 to 15 s each on one H200.", "ωB97M-V single point of a molecule in our DFT code, with a search for lower electronic states, 2 runs (20 to 28 atoms): 17 to 29 s each on one H200.", "HSE06-D3(BJ) single point of a molecule in our DFT code, with a search for lower electronic states (40 atoms): 238 s on 16 vCPUs (Intel Xeon).", "ωB97M-V single point of a molecule in our DFT code, with a search for lower electronic states (40 atoms): 467 s on 32 vCPUs (AMD EPYC 9755).", "r²SCAN+rVV10 single point of the bulk crystal in our DFT code, with a search for lower electronic states (8 atoms): 5 s on 16 vCPUs (AMD EPYC).", "rev-vdW-DF2 single point of the bulk crystal in our DFT code, with a search for lower electronic states (8 atoms): 5 s on 16 vCPUs (AMD EPYC).", "RPBE single point of the bulk crystal in our DFT code, with a search for lower electronic states (8 atoms): 4 s on 16 vCPUs (AMD EPYC).", "HSE06-D3(BJ) single point of the bulk crystal in our DFT code, with a search for lower electronic states (8 atoms): 56 s on 16 vCPUs (AMD EPYC).", "ωB97M-V single point of the bulk crystal in our DFT code, with a search for lower electronic states (8 atoms): 18 s on one H200."]}